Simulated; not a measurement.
{"material": "ZrBeSi", "space_group": "P6_3/mmc (194)", "method": "Plane-wave PAW DFT in our DFT code, on a perfect, fully ordered crystal, which may really be disordered, or stable only at another pressure or temperature. The main method, r²SCAN, relaxed it at 0 K within its space group, and searched its primitive cell for a lower electronic or magnetic state. Its Fermi surface is in r²SCAN, PBEsol, LAK (the meta-GGA of Lebeda, Aschebrock and Kümmel), HSE06 and r²SCAN with spin–orbit coupling, all from that structure and any moments, with no further search. Spin–orbit coupling is left out unless it's named. The interpolated bands were cut into sheets at a row of energies, for a thermal mean at 295 K, and Chambers's formula was summed over the electrons' semiclassical orbits on them, without magnetic breakdown. Except in any section on phonons, the scattering isn't calculated. Every state is assumed to have either the same mean free path λ or the same relaxation time, whose size then cancels from the weak-field Hall coefficient. In r²SCAN, PBEsol, LAK and r²SCAN with spin–orbit coupling the sheets are the program's coarser ones, since the run with the usual ones failed. The Hall tensors for assumed scattering in r²SCAN, PBEsol, LAK and r²SCAN with spin–orbit coupling, at 295 K, and any bands' parts of them, come instead from further runs, in which our own code summed the weak-field limit of Chambers's formula over the sheets' triangles, with no orbits. Those sheets were cut at the usual accuracy, though in PBEsol, LAK and r²SCAN with spin–orbit coupling without the program's optional refinement.", "definitions": "The Hall tensor R is that of E = (R B) × J, and is negative for electrons. Its mean is a third of its trace. The Hall density is 1/|eR|, from that mean, and counts the carriers only for a single round pocket. ρλ is the resistivity times an equal path, and its mean is that of the mean conductivity. The Hall mobility is the size of the mean R over the mean resistivity, so in an anisotropic metal it mixes directions. It's left out where the anisotropy is extreme, or puts it above the mobility for every choice of axes. The ballistic conductance is per area of the named plane. x lies along a, y in the plane of a and b, and z at right angles to both.", "tests": "Our tests, as shares of a Hall tensor's largest component (or of 0.5e-10 m³/C, if that is more), for assumed scattering: in the main method, finer meshes and sheets moved about 4,000 metals' tensors at 0 K by a median 0.3%, about one in 100 by over 10%, and the worst by 56%. Our own sum over the triangles stands in for the orbits where the usual sheets failed, where ρλ differs over tenfold between directions, or where the tensors at 0 and 295 K lie very far apart. In PBEsol, VASP with BoltzTraP2 repeated 131 cells of up to 8 atoms within a median 2.5% for equal paths and 5% for equal times, though a tenth were over about 20% off, and the worst 73%. The finer settings moved the mean transverse magnetoresistance at 100 T nm by a median 0.3% of itself and up to 20%, where it's over 0.001%. HSE06's k-mesh is twice as coarse as the others', and neither it nor the phonons' meshes were tested.", "lab_check": "Our Hall coefficients missed their lab check, which was fixed beforehand for equal paths. In 15 nonmagnetic compounds at room temperature, two of them silicides and none an aluminide, the main method's differed from the measured ones by a median 59%, with one sign wrong, and 5 of 14 elements' signs were wrong too. For equal times the compounds' differed by 57%, with no sign wrong. With the phonons' own scattering they differed by 39%, with no sign wrong, in the 14 that gave a value. Most of the measurements are of films or were read off figures, and three doubtful ones were left out. Other studies of three of our worst misses, which we looked for only afterwards, differ from those used by up to tenfold and lie nearer to ours, so these figures may overstate our errors up to twofold.", "doubts": ["Some of these results are doubtful; see the notes after them."], "with_the_phonons'_scattering": "Its phonons weren't calculated, so its stability is unchecked too.", "Hall_coefficient_at_295_K_for_assumed_scattering_1e-10_m3_C": {"r²SCAN": {"equal_mean_free_paths": {"field along a": -3.52, "field along c": -20.3, "mean": -9.13}, "equal_relaxation_times": {"field along a": -12.3, "field along c": -39.1, "mean": -21.3}}, "PBEsol": {"equal_mean_free_paths": {"field along a": -6.31, "field along c": -20.5, "mean": -11.0}, "equal_relaxation_times": {"field along a": -17.6, "field along c": -40.1, "mean": -25.1}}, "LAK": {"equal_mean_free_paths": {"field along a": -2.06, "field along c": -23.8, "mean": -9.3}, "equal_relaxation_times": {"field along a": -9.93, "field along c": -43.4, "mean": -21.1}}, "HSE06": {"equal_mean_free_paths": {"field along a": -6.29, "field along c": -29.0, "mean": -13.9}, "equal_relaxation_times": {"field along a": -20.1, "field along c": -53.6, "mean": -31.3}}, "r²SCAN with spin–orbit coupling": {"equal_mean_free_paths": {"field along a": -2.05, "field along c": -22.8, "mean": -8.97}, "equal_relaxation_times": {"field along a": -7.26, "field along c": -38.2, "mean": -17.6}}}, "its_mean_for_equal_paths": {"sign": "All 5 methods with a value have it negative, though they share that assumption.", "range_across_methods_1e-10_m3_C": 4.93, "as_percent_of_their_mean_size": 47.0}, "from_that_mean": {"r²SCAN": {"sign": "as of electrons", "Hall_density_1e22_per_cm3": 0.683, "Hall_density_per_atom": 0.0993, "Hall_mobility_for_each_nm_of_path_cm2_V_s": 2.17}, "PBEsol": {"sign": "as of electrons", "Hall_density_1e22_per_cm3": 0.566, "Hall_density_per_atom": 0.0822, "Hall_mobility_for_each_nm_of_path_cm2_V_s": 2.67}, "LAK": {"sign": "as of electrons", "Hall_density_1e22_per_cm3": 0.671, "Hall_density_per_atom": 0.0975, "Hall_mobility_for_each_nm_of_path_cm2_V_s": 2.16}, "HSE06": {"sign": "as of electrons", "Hall_density_1e22_per_cm3": 0.451, "Hall_density_per_atom": 0.0655, "Hall_mobility_for_each_nm_of_path_cm2_V_s": 3.08}, "r²SCAN with spin–orbit coupling": {"sign": "as of electrons", "Hall_density_1e22_per_cm3": 0.696, "Hall_density_per_atom": 0.101, "Hall_mobility_for_each_nm_of_path_cm2_V_s": 2.01}}, "by_band_in_r²SCAN_for_equal_paths": {"about": "The bands near the Fermi level, upwards in energy, but for those with next to no part. Two that a screw axis sticks together on a face of the zone count as one.", "bands": [{"percent_of_the_conductivity": 47.6, "part_of_the_mean_Hall_coefficient_1e-10_m3_C": 36.7}, {"percent_of_the_conductivity": 52.4, "part_of_the_mean_Hall_coefficient_1e-10_m3_C": -45.8}]}, "magnetoresistance": {"about": "The rise of the resistivity in a field, in % and to no finer than 0.001, for equal paths. It depends only on the field times the path. A mean is over fields and currents along x, y and z. These values have no lab check.", "transverse_mean": {"r²SCAN": {"100 T nm": 9.3, "1000 T nm": 180.0}, "PBEsol": {"100 T nm": 8.9, "1000 T nm": 180.0}, "LAK": {"100 T nm": 9.8, "1000 T nm": 180.0}, "HSE06": {"100 T nm": 10.0, "1000 T nm": 190.0}, "r²SCAN with spin–orbit coupling": {"100 T nm": 9.2, "1000 T nm": 180.0}}, "longitudinal_mean": {"r²SCAN": {"100 T nm": 6.0, "1000 T nm": 64.0}, "PBEsol": {"100 T nm": 5.9, "1000 T nm": 65.0}, "LAK": {"100 T nm": 6.4, "1000 T nm": 66.0}, "HSE06": {"100 T nm": 6.7, "1000 T nm": 68.0}, "r²SCAN with spin–orbit coupling": {"100 T nm": 5.3, "1000 T nm": 58.0}}, "in_r²SCAN_at_100_T_nm": {"field along x": {"current along x": 6.7, "current along y": 12.0, "current along z": 8.2}, "field along y": {"current along x": 12.0, "current along y": 6.1, "current along z": 8.0}, "field along z": {"current along x": 8.0, "current along y": 8.0, "current along z": 5.4}}}, "Fermi_surface": {"r²SCAN": {"rho_lambda_1e-16_ohm_m2": {"along a": 43.3, "along c": 39.8, "mean": 42.0}, "mean_speed_1e5_m_s": 5.87, "ballistic_conductance_1e15_S_m2": {"(0001)": 0.185, "(10-10)": 0.176, "(11-20)": 0.173, "(10-11)": 0.178}}, "PBEsol": {"rho_lambda_1e-16_ohm_m2": {"along a": 42.8, "along c": 38.5, "mean": 41.3}, "mean_speed_1e5_m_s": 5.45, "ballistic_conductance_1e15_S_m2": {"(0001)": 0.19, "(10-10)": 0.178, "(11-20)": 0.176, "(10-11)": 0.181}}, "LAK": {"rho_lambda_1e-16_ohm_m2": {"along a": 43.7, "along c": 41.5, "mean": 43.0}, "mean_speed_1e5_m_s": 6.02, "ballistic_conductance_1e15_S_m2": {"(0001)": 0.179, "(10-10)": 0.173, "(11-20)": 0.17, "(10-11)": 0.175}}, "HSE06": {"rho_lambda_1e-16_ohm_m2": {"along a": 45.9, "along c": 43.1, "mean": 44.9}, "mean_speed_1e5_m_s": 6.61, "ballistic_conductance_1e15_S_m2": {"(0001)": 0.172, "(10-10)": 0.165, "(11-20)": 0.163, "(10-11)": 0.167}}, "r²SCAN with spin–orbit coupling": {"rho_lambda_1e-16_ohm_m2": {"along a": 46.4, "along c": 41.6, "mean": 44.7}, "mean_speed_1e5_m_s": 5.6, "ballistic_conductance_1e15_S_m2": {"(0001)": 0.175, "(10-10)": 0.164, "(11-20)": 0.162, "(10-11)": 0.167}}}, "at_0_K": {"Hall_coefficient_1e-10_m3_C": {"r²SCAN": {"equal_mean_free_paths": {"field along a": -6.03, "field along c": -25.5, "mean": -12.5}, "equal_relaxation_times": {"field along a": -15.5, "field along c": -44.7, "mean": -25.2}}, "PBEsol": {"equal_mean_free_paths": {"field along a": -8.6, "field along c": -25.2, "mean": -14.1}, "equal_relaxation_times": {"field along a": -21.8, "field along c": -45.9, "mean": -29.9}}, "LAK": {"equal_mean_free_paths": {"field along a": -5.71, "field along c": -32.1, "mean": -14.5}, "equal_relaxation_times": {"field along a": -14.2, "field along c": -51.4, "mean": -26.6}}, "HSE06": {"equal_mean_free_paths": {"field along a": -9.82, "field along c": -37.8, "mean": -19.2}, "equal_relaxation_times": {"field along a": -22.5, "field along c": -60.9, "mean": -35.3}}, "r²SCAN with spin–orbit coupling": {"equal_mean_free_paths": {"field along a": -5.76, "field along c": -30.2, "mean": -13.9}, "equal_relaxation_times": {"field along a": -9.1, "field along c": -46.2, "mean": -21.5}}}, "largest_change_of_a_component_with_finer_meshes_and_sheets_in_r²SCAN": {"equal_mean_free_paths": {"1e-10_m3_C": 0.073, "percent_of_the_largest_component": 0.3}, "equal_relaxation_times": {"1e-10_m3_C": 0.15, "percent_of_the_largest_component": 0.3}}}, "copper_calculated_likewise": {"Hall_coefficient_at_295_K_1e-10_m3_C": {"with_the_phonons'_scattering": {"r²SCAN": -0.399, "PBEsol": -0.389, "RPBE": -0.477}, "equal_mean_free_paths": {"r²SCAN": -0.357, "PBEsol": -0.358, "LAK": -0.35, "HSE06": -0.375}, "equal_relaxation_times": {"r²SCAN": -0.452, "PBEsol": -0.453, "LAK": -0.444, "HSE06": -0.472}}, "transverse_magnetoresistance_at_100_T_nm_percent": {"r²SCAN": 0.027, "PBEsol": 0.027, "LAK": 0.027, "HSE06": 0.028}}, "structure_in_r²SCAN": {"conventional_cell": {"lengths_A": [3.7289, 3.7289, 7.2383], "angles_deg": [90.0, 90.0, 120.0]}, "primitive_vectors_A": [[3.7289, 0.0, 0.0], [-1.8644, 3.2293, 0.0], [0.0, 0.0, 7.2383]], "fractional_sites": [["Zr", 0.0, 0.0, 0.0], ["Zr", 0.0, 0.0, 0.5], ["Be", 0.3333, 0.6667, 0.25], ["Be", 0.6667, 0.3333, 0.75], ["Si", 0.3333, 0.6667, 0.75], ["Si", 0.6667, 0.3333, 0.25]]}, "notes_on_the_results": {"doubts": ["In r²SCAN its bands' parts of the mean Hall coefficient for equal paths nearly cancel, so unequal scattering could change even its sign."]}, "run_times": ["r²SCAN relaxation of the crystal, with a search for lower electronic states, in our DFT code (6 atoms): 106 s on 32 vCPUs (Intel Xeon).", "r²SCAN Fermi sheets at 295 K, with their orbits in a magnetic field, in our DFT code, in which at least one calculation stopped for want of memory: 27 s on 16 vCPUs (Intel Xeon).", "r²SCAN Fermi sheets at 295 K, with their orbits in a magnetic field, in our DFT code (6 atoms): 31 s on 16 vCPUs (Intel Xeon).", "r²SCAN Fermi sheets at 0 K, with their orbits in a magnetic field, in our DFT code, 2 runs (6 atoms): 16 to 42 s each on 16 vCPUs (AMD EPYC).", "PBEsol Fermi sheets at 295 K, with their orbits in a magnetic field, in our DFT code, in which at least one calculation stopped for want of memory: 68 s on 16 vCPUs (Intel Xeon).", "PBEsol Fermi sheets at 295 K, with their orbits in a magnetic field, in our DFT code (6 atoms): 32 s on 16 vCPUs (Intel Xeon).", "PBEsol Fermi sheets at 0 K, with their orbits in a magnetic field, in our DFT code (6 atoms): 27 s on 16 vCPUs (Intel Xeon).", "LAK Fermi sheets at 295 K, with their orbits in a magnetic field, in our DFT code, in which at least one calculation stopped for want of memory: 41 s on 16 vCPUs (AMD EPYC 9755).", "LAK Fermi sheets at 295 K, with their orbits in a magnetic field, in our DFT code (6 atoms): 36 s on 16 vCPUs (Intel Xeon).", "LAK Fermi sheets at 0 K, with their orbits in a magnetic field, in our DFT code (6 atoms): 40 s on 16 vCPUs (Intel Xeon).", "HSE06 Fermi sheets at 295 K, with their orbits in a magnetic field, in our DFT code (6 atoms): 205 s on 16 vCPUs (Intel Xeon).", "HSE06 Fermi sheets at 0 K, with their orbits in a magnetic field, in our DFT code (6 atoms): 20 s on 16 vCPUs (AMD EPYC).", "r²SCAN with spin–orbit coupling Fermi sheets at 295 K, with their orbits in a magnetic field, in our DFT code, in which at least one calculation stopped for want of memory: 157 s on 16 vCPUs (AMD EPYC).", "r²SCAN with spin–orbit coupling Fermi sheets at 295 K, with their orbits in a magnetic field, in our DFT code (6 atoms): 108 s on 16 vCPUs (Intel Xeon).", "r²SCAN with spin–orbit coupling Fermi sheets at 0 K, with their orbits in a magnetic field, in our DFT code (6 atoms): 70 s on 16 vCPUs (Intel Xeon).", "r²SCAN Fermi sheets at 295 K, for the sum over their triangles, in our DFT code (6 atoms): 116 s on 16 vCPUs (Intel Xeon).", "PBEsol Fermi sheets at 295 K, for the sum over their triangles, in our DFT code (6 atoms): 39 s on 16 vCPUs (Intel Xeon).", "LAK Fermi sheets at 295 K, for the sum over their triangles, in our DFT code (6 atoms): 28 s on 16 vCPUs (Intel Xeon).", "r²SCAN with spin–orbit coupling Fermi sheets at 295 K, for the sum over their triangles, in our DFT code (6 atoms): 64 s on 16 vCPUs (Intel Xeon)."]}